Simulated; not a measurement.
{"formula": "NiSbS", "space_group": "Pmn2_1", "property": "magnetic ordering temperature, exchange couplings and magnons", "method": {"name": "r²SCAN linear response, with a classical Monte Carlo", "program": "The DFT code and UppASD 6.0.2"}, "notes": ["The spins are turned slightly, with all the electrons free to relax, and the energy is mapped on E = −Σ J e·e over pairs of unit vectors, so a positive J favours parallel spins.", "The model leaves out anisotropy, which can hold a collinear order against a small gain.", "The Curie–Weiss temperature is much rougher than an ordering temperature, and can have the wrong sign where couplings compete.", "A coupling's neighbours are the number of such pairs that an atom of its first site has, on average.", "The values leave out spin–orbit coupling."], "caution": "Some of these results are doubtful; see the notes after them.", "values": {"curie_temperature_K": null, "mean_field_temperature_K": null, "curie_weiss_temperature_K": 139, "model_keeps_the_order": false, "magnon_bandwidth_meV": null, "mean_spins_with_what_they_induce_μB": {"Ni": 0.5}, "chief_couplings": [{"pair": "Ni–Ni", "distance_Å": 3.7, "neighbours": 2, "J_meV": 2.6}, {"pair": "Ni–Ni", "distance_Å": 4.11, "neighbours": 4, "J_meV": 0.34}, {"pair": "Ni–Ni", "distance_Å": 4.47, "neighbours": 4, "J_meV": 6.0}, {"pair": "Ni–Ni", "distance_Å": 4.93, "neighbours": 2, "J_meV": 0.84}, {"pair": "Ni–Ni", "distance_Å": 6.17, "neighbours": 4, "J_meV": 1.11}, {"pair": "Ni–Ni", "distance_Å": 7.4, "neighbours": 2, "J_meV": 1.1}, {"pair": "Ni–Ni", "distance_Å": 7.73, "neighbours": 2, "J_meV": 2.12}, {"pair": "Ni–Ni", "distance_Å": 7.73, "neighbours": 2, "J_meV": -1.14}]}, "structure": {"cell": {"a": 3.7, "b": 4.934, "c": 5.945}, "sites": [["Ni", "2a", 0, 0.2185, 0], ["Sb", "2a", 0, 0.4591, 0.3774], ["S", "2a", 0, 0.0453, 0.6334]], "relaxed_in": "r²SCAN", "starting_structure": "a calculated one from the Alexandria database"}, "ground_state": {"method": "r²SCAN", "program": "dft", "energy_above_hull_meV_per_atom": 7, "magnetic_order": "ferromagnetic"}, "notes_on_the_results": {"notes": ["In this calculation it is a metal.", "All of one atom's couplings add up to: Ni +35.9 meV. The model fades them out between 12 and 24 Å, and each sum is of the faded ones, though the chief couplings are given whole.", "Cooled in UppASD, the model ends in a spiral with a period of about 32 Å, 0.27 meV per spin below this order. That gain is 1.5% of the cooled state's energy. In that state the Ni–Ni pairs at 6.17 Å that are parallel in this order have a mean cosine of +0.57, and the Ni–Ni pairs at 7.73 Å that are parallel in this order have a mean cosine of +0.57.", "In a classical Monte Carlo (UppASD) the cooled state orders at 97 K, against 141 K in mean field. Since that state isn't the collinear order that was calculated, neither of its temperatures is given as a value. Couplings from small turns may not hold so far from the calculated order, so they suggest only that turning some spins would lower it. Moments this small change their size as they turn, which the model leaves out, so the temperatures may be wrong by a factor of two or more.", "The response is on a k-mesh of 980 points, with a smearing of 0.1 eV.", "A metal's distant couplings converge slowly. In our test on 142 metals of up to 16 atoms, by the force theorem, a k-mesh 1.5 times as fine, with the couplings faded out by 36 Å, changed the mean-field temperature by a median 1%. It changed those stiffnesses and magnon speeds that we would give as values by a median 3%, and one in ten by over 14%, and it reversed the order's stability against small turns in 9 of the metals.", "The remaining notes are on the crystal's structure and ground state.", "The crystal lies 7 meV per atom above another structure of this formula, a measured one (COD 9012259) in space group P2_13.", "DFT often gives a metal weak moments that the real one lacks, so this one's may not be real."]}, "run_times": {"this_property": ["r²SCAN single point (6 atoms, 144 k-points, spin-polarised, light settings): 13 s on 4 vCPUs (Intel Xeon).", "r²SCAN single point with exchange couplings (6 atoms, 980 k-points, spin-polarised): 7.7 min on 8 vCPUs (Intel Xeon).", "UppASD, classical Heisenberg Monte Carlo temperature scan with the model's ground state (2 spins and 1,060 couplings per cell, supercells of some thousands of spins): 13 min on 2 vCPUs (AMD EPYC).", "Together these used 88 vCPU-minutes."]}}